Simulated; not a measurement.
{"formula": "La3Rh2Ga2", "space_group": "Pbcm", "property": "Bader charges", "method": {"name": "r²SCAN, with Bader's analysis of the density", "program": "our DFT code", "known_error": "In our tests on over 100 crystals, our DFT code's and VASP's mean charges of an element differed by 0.01 e in the median, and by about 0.3 e at most, in perchlorates, where our DFT code's match a calculation with all the electrons."}, "notes": ["Sites are numbered by element in the order of the structure's list, and are given only where an element's atoms differ by 0.05 e or more.", "A Bader charge is not an oxidation state: in a salt it's usually smaller, and in an alloy it also counts how the atoms share the space.", "Our own script averages the atoms' charges, and gives any maximum of the density on a bond between two like atoms of a non-metal or metalloid to those atoms.", "Electrons between the atoms, as in an electride, count as an atom's unless the density has a maximum there."], "structure": {"cell": {"a": 5.794, "b": 8.258, "c": 13.76}, "sites": [["La", "4d", 0.1346, 0.2372, 0.25], ["La", "8e", 0.3457, 0.5977, 0.0956], ["Rh", "8e", 0.1409, 0.5303, 0.589], ["Ga", "4c", 0.1273, 0.25, 0], ["Ga", "4d", 0.3578, 0.889, 0.25]], "relaxed_in": "r²SCAN", "starting_structure": "a calculated one from the Materials Project"}, "values": {"mean_charges_e": {"La": 1.27, "Rh": -1.25, "Ga": -0.65}, "charges_of_unlike_sites_e": {"Ga1": -0.34, "Ga2": -0.96}, "mean_basin_volumes_Å3": {"La": 23.8, "Rh": 23.7, "Ga": 22.9}}, "ground_state": {"method": "r²SCAN", "program": "our DFT code", "energy_above_hull_meV_per_atom": 0, "magnetic_order": "none"}, "run_times": {"this_property": ["Our DFT code, r²SCAN single point with Bader charges (28 atoms, 140 k-points): 2.1 min on 16 vCPUs (Intel Xeon)."]}}